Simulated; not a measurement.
{"formula": "CsCuBr3", "space_group": "C222_1", "property": "surface energy and band edges", "of": {"face": "(1 1 0)", "termination": "Cs, with Br at 0.22 Å beneath it as cut"}, "method": {"name": "r²SCAN+rVV10 on a slab, with HSE06 for the band edges that are marked so", "program": "dft", "known_error": "Magnets with a gap are untested, and on ten faces of other crystals ionisation energies were on average 0.8 eV too low in r²SCAN and 0.4 eV off in HSE06, and up to 1.7 and 1.1 too low."}, "notes": ["The slab was started in the crystal's magnetic order, and no other was tried at the face.", "The moments are sizes, for each element's outermost atoms, however deep those lie. Each is within a sphere whose radius is about 0.4 of its atom's shortest bond, so a change in that bond at the face changes the value by that alone.", "The cut breaks 17.4 Cs–Br (3.62 to 3.94 Å) and 2.2 Cu–Br (3.01 Å) bonds per nm², for the two new faces together.", "The slab's atoms weren't shaken in DFT, so any distortion that orders the orbitals at the face may have been missed. In our tests with a U on six faces whose ions have a choice of orbitals, shaking lowered two surface energies, by 12 and 23%.", "The slab is bare and stoichiometric. A learned potential (PET-OMat) chose its cut and starting positions, from which r²SCAN+rVV10 relaxed it, with its middle held. A reconstruction may have been missed.", "The remaining notes are on the crystal's structure and ground state.", "Without a U, the gap in r²SCAN+rVV10 of a compound with moments on an open d shell can be several times too narrow.", "r²SCAN+rVV10 can choose the wrong magnetic order, or give one to a crystal that really has none."], "caution": "The crystal's structure or ground state is in some doubt; see the notes after the results.", "values": {"surface_energy_J_per_m2": 0.25, "ionisation_energy_eV": 5.46, "electron_affinity_eV": 4.88, "ionisation_energy_hse06_eV": 6.22, "electron_affinity_hse06_eV": 4.42, "gap_at_face_eV": 0.58, "tensile_surface_stress_averaged_over_directions_N_per_m": 0.1, "outer_atoms_move_out_from_slab_middle_A": {"Cs": -0.23}, "moment_within_spheres_of_topmost_atoms_μB": {"Cu": 0.38}, "their_moment_within_spheres_in_the_crystal_μB": {"Cu": 0.39}}, "structure": {"cell": {"a": 7.546, "b": 12.673, "c": 12.462}, "sites": [["Cs", "4a", -0.0185, 0, 0], ["Cs", "4b", 0, 0.3239, 0.25], ["Cu", "8c", -0.01, 0.343, 0.8772], ["Br", "4a", 0.4899, 0, 0], ["Br", "4b", 0, 0.8097, 0.25], ["Br", "8c", 0.2442, 0.4247, 0.7261], ["Br", "8c", 0.291, 0.2387, 0.4881]], "relaxed_in": "r²SCAN+rVV10", "starting_structure": "a measured one from the Crystallography Open Database", "slab": {"atoms": 120, "thickness_A": 19.5, "surface_cell": {"a": 12.46, "b": 14.75, "gamma": 90.0}}}, "ground_state": {"method": "r²SCAN+rVV10", "program": "dft", "energy_above_hull_meV_per_atom": 0, "magnetic_order": "antiferromagnetic"}, "notes_on_the_results": {"notes": ["Another cut of this face gives 0.33 J/m².", "The remaining notes are on the crystal's structure and ground state.", "The crystal's relaxation moved far from the starting structure."]}, "run_times": {"this_property": ["The learned potential PET-OMat, first guess at the structure, which DFT may not use (40 atoms): 10 s on 4 vCPUs (Intel Xeon).", "The learned potential PET-OMat, screening and relaxations of candidate slabs, 4 runs: from 78 s (at most 96 atoms, 1 face) to 6.0 min (at most 96 atoms, 7 faces) on 16 vCPUs, summing to 13 min.", "r²SCAN+rVV10 relaxation in a fixed cell, 12 runs (spin-polarised, cell with vacuum): from 47 s (40 atoms, 6 k-points, 5 steps) to 10 min (120 atoms, 6 k-points, 6 steps) on 16 vCPUs, summing to 45 min.", "r²SCAN+rVV10 single point, 22 runs (spin-polarised): from 26 s (40 atoms, 36 k-points) to 4.8 min (120 atoms, 8 k-points, cell with vacuum) on 16 vCPUs, summing to 52 min.", "r²SCAN+rVV10 single point with band energies, 8 runs (spin-polarised): from 32 s (40 atoms, 12 k-points, bands at 1 k-point) to 26 min (120 atoms, 8 k-points, bands at 14 k-points, cell with vacuum) on 16 vCPUs, summing to 75 min.", "HSE06 single point with band energies (40 atoms, 4 k-points, bands at 2 k-points, spin-polarised): 4.0 min on 32 vCPUs (Intel Xeon).", "HSE06 single point, 6 runs (spin-polarised, cell with vacuum): from 8.9 min (80 atoms, 3 k-points) to 22 min (80 atoms, 4 k-points) on 16 vCPUs, summing to 91 min.", "Together these used 76 vCPU-hours.", "These runs were for 6 cuts of its faces together."]}}